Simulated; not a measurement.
{"formula": "Sr2Si5N8", "space_group": "Pmn2_1", "property": "Pockels effect", "method": {"name": "r²SCAN perturbation theory for χ⁽²⁾, the Raman tensors, the Born charges and the vibrations at Γ, in a clamped cell at 0 K and at low optical frequency", "program": "The DFT code for χ⁽²⁾, the Raman tensors and the refractive indices for the vibrations, the Born charges and the clamped permittivity for the crystal's structure, with our own scripts for combining those by Veithen, Gonze and Ghosez's formula", "known_error": "In our tests on ten bulk crystals with gaps over 1.5 eV in r²SCAN, a main entry was typically 16% from the measured one and 0.6 to 1.3 times it, but three or four times off against films of AlN and GaN, and other entries were rougher."}, "notes": ["r is in Voigt's notation, with x, y and z along a, b and c. Symmetry gives the entries that aren't listed, and all change sign in the inverted crystal.", "Each largest value is over all polarisations of the light and directions of the field. The field's sense, which isn't given, is the one that makes r positive, and its parts' signs follow that.", "A field E changes the refractive index n by −n³rE/2.", "The remaining notes are on the crystal's structure and ground state.", "The gap in r²SCAN is typically 20 to 30% too narrow, by our tests."], "values": {"largest_r_pm_per_V": 0.72, "largest_n3r_pm_per_V": 6.49, "largest_n3r_over_the_permittivity_along_the_field_pm_per_V": 0.53, "of_the_largest_r": {"light_polarised": "along b", "field": "along c", "electrons_part_pm_per_V": 0.19, "ions_part_pm_per_V": 0.53, "clamped_permittivity_along_the_field": 12.3, "vibrations_that_give_most": [{"frequency_cm-1": 120, "part_pm_per_V": 0.77, "kinetic_energy": "82% on Sr"}, {"frequency_cm-1": 143, "part_pm_per_V": -0.65, "kinetic_energy": "84% on Sr"}, {"frequency_cm-1": 92, "part_pm_per_V": 0.42, "kinetic_energy": "82% on Sr"}]}, "r_pm_per_V": {"r23": 0.72, "r13": 0.57, "r33": -0.52, "r42": 0.29, "r51": -0.06}, "electrons_parts_pm_per_V": {"r23": 0.19, "r13": 0.4, "r33": -0.03, "r42": 0.19, "r51": 0.4}, "ions_parts_pm_per_V": {"r23": 0.53, "r13": 0.17, "r33": -0.49, "r42": 0.1, "r51": -0.46}, "refractive_indices_for_light_polarised": {"along a": 2.061, "along b": 2.082, "along c": 2.063}}, "structure": {"cell": {"a": 5.707, "b": 6.834, "c": 9.331}, "sites": [["Sr", "2a", 0, 0.117, 0], ["Sr", "2a", 0, 0.1285, 0.3682], ["Si", "2a", 0, 0.5801, 0.9071], ["Si", "2a", 0, 0.5982, 0.4663], ["Si", "2a", 0, 0.9453, 0.6907], ["Si", "4b", 0.2482, 0.6672, 0.1854], ["N", "2a", 0, 0.414, 0.5951], ["N", "2a", 0, 0.5746, 0.0965], ["N", "2a", 0, 0.8093, 0.8462], ["N", "2a", 0, 0.8255, 0.5299], ["N", "4b", 0.2473, 0.0872, 0.6964], ["N", "4b", 0.2494, 0.5559, 0.3573]], "relaxed_in": "r²SCAN", "starting_structure": "a calculated one from the Materials Project"}, "ground_state": {"method": "r²SCAN", "program": "dft", "energy_above_hull_meV_per_atom": 0, "magnetic_order": "none"}, "notes_on_the_results": {"notes": ["The electrons' response keeps r²SCAN's own gap, which is about 3.8 eV on its k-mesh, though a mesh can miss the band edges. The cell is clamped, as above its acoustic resonances, so the part that a piezoelectric strain adds is left out.", "The product n³r is largest for about the same light and field as r.", "The ratio of n³r to the clamped permittivity along the field is largest for about the same light and field as r.", "The structure was relaxed with older ones. The vibrations and the Born charges have the older ones too."]}, "run_times": {"this_property": ["r²SCAN DFPT Γ-point phonons, permittivity and Born charges with their ground state (30 atoms, 36 k-points, further k-points of its own for the field's response): 1.9 min on 16 vCPUs (AMD EPYC).", "r²SCAN DFPT Raman tensors and χ⁽²⁾ with their ground state (30 atoms, 18 k-points, further k-points of its own for the field's response): 2.5 min on 16 vCPUs (Intel Xeon).", "Together these used 71 vCPU-minutes."]}}